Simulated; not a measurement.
{"formula": "Zr4TiAl3", "space_group": "Pmma", "property": "Bader charges", "method": {"name": "r²SCAN, with Bader's analysis of the density", "program": "our DFT code", "known_error": "In our tests on over 100 crystals, our DFT code's and VASP's mean charges of an element differed by 0.01 e in the median, and by about 0.3 e at most, in perchlorates, where our DFT code's match a calculation with all the electrons."}, "notes": ["Sites are numbered by element in the order of the structure's list, and are given only where an element's atoms differ by 0.05 e or more.", "A Bader charge is not an oxidation state: in a salt it's usually smaller, and in an alloy it also counts how the atoms share the space.", "Our own script averages the atoms' charges, and gives any maximum of the density on a bond between two like atoms of a non-metal or metalloid to those atoms.", "Electrons between the atoms, as in an electride, count as an atom's unless the density has a maximum there.", "The remaining notes are on the crystal's structure and ground state.", "r²SCAN can give a metal moments that are too large, or that the real one lacks, and can choose the wrong order."], "structure": {"cell": {"a": 9.857, "b": 6.248, "c": 5.11}, "sites": [["Zr", "4g", 0, 0.2509, 0], ["Zr", "4k", 0.25, 0.2517, 0.379], ["Ti", "2c", 0, 0, 0.5], ["Al", "2d", 0, 0.5, 0.5], ["Al", "2e", 0.25, 0, 0.8634], ["Al", "2f", 0.25, 0.5, 0.8662]], "relaxed_in": "r²SCAN", "starting_structure": "a calculated one from the Alexandria database"}, "values": {"mean_charges_e": {"Zr": 0.63, "Ti": 0.4, "Al": -0.97}, "charges_of_unlike_sites_e": {"Al1": -0.88, "Al2": -1.07, "Al3": -0.97}, "mean_basin_volumes_Å3": {"Zr": 18.8, "Ti": 15.8, "Al": 22.1}}, "ground_state": {"method": "r²SCAN", "program": "our DFT code", "energy_above_hull_meV_per_atom": 95, "magnetic_order": "antiferromagnetic"}, "run_times": {"this_property": ["Our DFT code, r²SCAN single point with Bader charges (32 atoms, 144 k-points, spin-polarised): 70 s on 16 vCPUs (AMD EPYC)."]}}